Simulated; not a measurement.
{"formula": "Pd2Cu2Au7", "space_group": "Immm", "property": "Bader charges", "method": {"name": "r²SCAN, with Bader's analysis of the density", "program": "our DFT code", "known_error": "In our tests on over 100 crystals, our DFT code's and VASP's mean charges of an element differed by 0.01 e in the median, and by about 0.3 e at most, in perchlorates, where our DFT code's match a calculation with all the electrons."}, "notes": ["Sites are numbered by element in the order of the structure's list, and are given only where an element's atoms differ by 0.05 e or more.", "A Bader charge is not an oxidation state: in a salt it's usually smaller, and in an alloy it also counts how the atoms share the space.", "Our own script averages the atoms' charges, and gives any maximum of the density on a bond between two like atoms of a non-metal or metalloid to those atoms.", "Electrons between the atoms, as in an electride, count as an atom's unless the density has a maximum there.", "The values leave out spin–orbit coupling."], "values": {"mean_charges_e": {"Pd": -0.01, "Cu": 0.36, "Au": -0.1}, "charges_of_unlike_sites_e": {"Au1": -0.17, "Au2": -0.08, "Au3": -0.09}, "mean_basin_volumes_Å3": {"Pd": 15.1, "Cu": 11.1, "Au": 18.7}}, "structure": {"cell": {"a": 4.607, "b": 8.739, "c": 9.086}, "sites": [["Pd", "4i", 0, 0, 0.2379], ["Cu", "4g", 0, 0.1565, 0], ["Au", "2b", 0, 0.5, 0.5], ["Au", "4h", 0, 0.1652, 0.5], ["Au", "8l", 0, 0.3361, 0.2224]], "relaxed_in": "r²SCAN", "starting_structure": "a calculated one from the Alexandria database"}, "ground_state": {"method": "r²SCAN", "program": "our DFT code", "energy_above_hull_meV_per_atom": 79, "magnetic_order": "none"}, "run_times": {"this_property": ["Our DFT code, r²SCAN single point with Bader charges (11 atoms, 540 k-points): 67 s on 4 vCPUs (Intel Xeon)."]}}